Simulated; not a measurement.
{"formula": "Y(NO3)3", "space_group": "P2_1/c", "property": "band gap under pressure", "method": {"name": "r²SCAN+rVV10, from cells of slightly less and more volume with the shape and atoms relaxed, at 0 K", "program": "dft", "known_error": "In our tests of r²SCAN on nine mostly stiff crystals without moments, the gap's dE/d ln V was on average 1.0 eV from the measured one and its dE/dP 7 meV per GPa, though a soft crystal's error per GPa can be many times that."}, "notes": ["Its molecules, chains or layers are only weakly bound to one another, so the modulus, and any slope per GPa, is rough.", "The remaining notes are on the crystal's structure and ground state.", "The gap in r²SCAN+rVV10 is typically 20 to 30% too narrow, by our tests."], "caution": "Some of these results are doubtful; see the notes after them.", "values": {"gap_slope_with_pressure_meV_per_GPa": 1.0, "gap_slope_with_log_volume_eV": -0.03, "least_direct_gap_slope_with_log_volume_eV": -0.03, "hydrostatic_bulk_modulus_GPa": 25.3}, "structure": {"cell": {"a": 10.876, "b": 6.098, "c": 9.567, "beta": 93.06}, "sites": [["Y", "4e", 0.2375, 0.178, 0.2105], ["N", "4e", 0.0075, 0.1123, 0.6715], ["N", "4e", 0.2894, 0.7288, 0.195], ["N", "4e", 0.3847, 0.2149, 0.9691], ["O", "4e", 0.0474, 0.2375, 0.5804], ["O", "4e", 0.0779, 0.07, 0.777], ["O", "4e", 0.0975, 0.5349, 0.8425], ["O", "4e", 0.2219, 0.6795, 0.6015], ["O", "4e", 0.2658, 0.2307, 0.9556], ["O", "4e", 0.3147, 0.5309, 0.1876], ["O", "4e", 0.3323, 0.6575, 0.7947], ["O", "4e", 0.4285, 0.1543, 0.085], ["O", "4e", 0.4445, 0.2385, 0.3687]], "relaxed_in": "r²SCAN+rVV10", "starting_structure": "a calculated one from the Materials Project"}, "ground_state": {"method": "r²SCAN+rVV10", "program": "dft", "energy_above_hull_meV_per_atom": 0, "band_gap_eV": 3.91, "magnetic_order": "none"}, "notes_on_the_results": {"notes": ["With 2% less and more volume (steps of 0.02 in ln V), and the shape and atoms relaxed, the pressure changes by +0.54 and −0.47 GPa, which is a bulk modulus of 25.3 GPa. Each 1% of volume changes a by 0.34%, b by 0.18% and c by 0.45%, and the angles too.", "The r²SCAN+rVV10 gap changes by +2 meV when squeezed and by +1 meV when stretched, so dE/d ln V is −0.03 eV and dE/dP is 1.0 meV per GPa. The two sides differ, so that slope is rough.", "The gap stays direct, so the least direct gap has nearly the same slope.", "A slope of under 1 eV in the volume is within the method's error, so even its sign is unsure."]}, "run_times": {"this_property": ["r²SCAN+rVV10 relaxation in a fixed cell, 9 runs (52 atoms, 72 k-points): from 51 s (4 steps) to 1.9 min (6 steps) on 16 vCPUs (AMD EPYC), summing to 12 min.", "r²SCAN+rVV10 single point with band energies, 3 runs (52 atoms, 18 k-points, bands at 26 k-points): 18 to 34 s each on 16 vCPUs (AMD EPYC), summing to 72 s.", "Together these used 3.4 vCPU-hours."]}}